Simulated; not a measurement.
{"formula": "C3H9NO3S", "space_group": "P2_12_12_1", "property": "orbital make-up of the electronic states", "method": {"name": "r²SCAN+rVV10, with Löwdin's projections of the states", "program": "our DFT code", "known_error": "In our tests on 61 crystals, our DFT code and VASP agreed within 0.05 eV on a centre and 1 point on a share nine times in ten, but another choice of orbitals often changes a share by 10 to 60% of itself, and typically moves a centre by 0.1 eV, or by 0.3 for an early metal's d and 0.7 for a metal's p."}, "notes": ["Our DFT code projects the states on free atoms' orbitals, made orthogonal by Löwdin's method, and our own script averages over energy, so counts and shares are approximate.", "A shell's centre is the mean energy of the middle 80% of its filled states, over all its element's atoms, and its marks are the means around their 10% and 90% points. Its count includes its share of the bonds, so a formally empty shell has one too.", "Energies are from the valence-band top, and states are counted down to −12 eV. A shell may have gaps between its marks, so its centre is a mean and needn't be a level. Weight in a distant band can pull a mark far out, and the centre too.", "The shares of the highest filled and the lowest empty state are means over any states that are degenerate with them. Those within 0.3 eV can differ, since a flatter band nearby can outweigh that state.", "The remaining notes are on the crystal's structure and ground state.", "In a crystal of molecules, the gap in r²SCAN+rVV10 was typically 35 to 45% narrower than by G₀W₀ in our tests."], "caution": "Some of these results are doubtful; see the notes after them.", "values": {"filled_shells": {"C 2p": {"electrons_per_atom": 3.1, "centre_eV": -4.64, "lower_mark_eV": -7.9, "upper_mark_eV": -2.1}, "H 1s": {"electrons_per_atom": 0.7, "centre_eV": -5.44, "lower_mark_eV": -10.7, "upper_mark_eV": -2.8}, "O 2p": {"electrons_per_atom": 4.9, "centre_eV": -2.38, "lower_mark_eV": -6.1, "upper_mark_eV": -0.4}, "N 2p": {"electrons_per_atom": 3.7, "centre_eV": -7.0, "lower_mark_eV": -10.8, "upper_mark_eV": -3.3}, "S 3p": {"electrons_per_atom": 1.5, "centre_eV": -5.87, "lower_mark_eV": -9.3, "upper_mark_eV": -4.0}}, "shares_within_0.3_eV_of_the_valence_band_top_percent": {"O 2p": 95, "N 2p": 1, "C 2p": 1, "H 1s": 1, "the rest": 1}, "shares_within_0.3_eV_of_the_conduction_band_bottom_percent": {"H 1s": 37, "C 2p": 14, "S 3p": 3, "N 2p": 2, "O 2p": 2, "the rest": 43}, "shares_of_the_highest_filled_state_percent": {"O 2p": 92, "N 2p": 3, "C 2p": 3, "H 1s": 1, "the rest": 1}, "shares_of_the_lowest_empty_state_percent": {"H 1s": 40, "C 2p": 10, "N 2p": 3, "O 2p": 2, "S 3p": 1, "the rest": 45}}, "structure": {"cell": {"a": 5.338, "b": 8.867, "c": 11.828}, "sites": [["C", "4a", 0.1821, 0.1436, 0.0979], ["C", "4a", 0.1889, 0.8678, 0.0609], ["C", "4a", 0.2082, 0.7363, 0.6741], ["H", "4a", -0.0174, 0.13, 0.1132], ["H", "4a", -0.0073, 0.8612, 0.0847], ["H", "4a", 0.0067, 0.7215, 0.6619], ["H", "4a", 0.011, 0.9964, 0.6005], ["H", "4a", 0.2149, 0.0254, 0.7083], ["H", "4a", 0.2035, 0.8896, 0.9706], ["H", "4a", 0.2149, 0.1677, 0.0088], ["H", "4a", 0.2146, 0.2354, 0.585], ["H", "4a", 0.2431, 0.7631, 0.763], ["O", "4a", 0.1206, 0.9219, 0.3323], ["O", "4a", 0.2022, 0.4784, 0.0294], ["O", "4a", 0.2335, 0.4538, 0.728], ["N", "4a", 0.1967, 0.0041, 0.6226], ["S", "4a", 0.1497, 0.4427, 0.148]], "relaxed_in": "r²SCAN+rVV10", "starting_structure": "a measured one from the Crystallography Open Database"}, "ground_state": {"method": "r²SCAN+rVV10", "program": "our DFT code", "energy_above_hull_meV_per_atom": 128, "magnetic_order": "none"}, "notes_on_the_results": {"notes": ["What a shell has below the lowest energy that is counted, as in the 2s bands of N, O and F, is left out, so its count can be short. That limit may run through a band here, so the marks and centres of H 1s and N 2p may depend on it.", "The rest of the states lies in shells that aren't named, such as most elements' outer s, or in no orbital, as between the atoms. At the conduction-band bottom it is so large that the named shells are a poor description.", "The remaining notes are on the crystal's structure and ground state.", "Its volume ends 6% smaller than in the measured structure from which it began. The calculation leaves out thermal and zero-point expansion."]}, "run_times": {"this_property": ["Our DFT code, r²SCAN+rVV10 single point with density of states (68 atoms, 45 k-points, 385-point k-mesh for the density of states): 2.1 min on 16 vCPUs (AMD EPYC)."]}}